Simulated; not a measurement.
{"formula": "Bi2S3", "space_group": "Pnma", "property": "relaxed structure and ground state", "method": {"name": "BLYP", "program": "dft", "in_general": "The crystal is relaxed with density functional theory in a plane-wave PAW code, using BLYP, a GGA functional, with spin. DFT starts from a learned potential's guess (PET-MAD or PET-OMat) where that lies near the starting structure, and from the starting structure too where the guess goes far. A few collinear magnetic orders are tried wherever a moment survives, and the relaxation keeps the starting symmetry unless such an order lowers it. All this is at 0 K, for perfectly ordered crystals, without zero-point energy, spin–orbit coupling, a Hubbard U or long-range dispersion forces.", "caveats": ["Spin–orbit coupling, which is left out, may narrow or close this gap. In our tests on 266 insulators with bismuth, pooled over methods from PBE and r²SCAN to hybrids and G₀W₀, it took 0.45 eV off the gap in the median, and up to 1.7."]}, "caution": "Some of these results are doubtful; see the notes after them.", "values": {"volume_Å3_per_atom": 32.76, "density_g_per_cm3": 5.21, "formation_energy_eV_per_atom": -0.333, "band_gap_eV": 1.28, "least_direct_gap_eV": 1.35, "magnetic_order": "none"}, "structure": {"cell": {"a": 14.11, "b": 4.114, "c": 11.286}, "sites": [["Bi", "4c", 0.0355, 0.25, 0.1621], ["Bi", "4c", 0.3722, 0.25, 0.9641], ["S", "4c", 0.0391, 0.25, 0.6349], ["S", "4c", 0.187, 0.25, 0.3158], ["S", "4c", 0.385, 0.25, 0.542]], "relaxed_in": "BLYP", "starting_structure": "a measured one from the Crystallography Open Database", "before_relaxation": {"space_group": "Pnma", "cell": {"a": 11.354, "b": 3.991, "c": 11.188}, "sites": [["Bi", "4c", 0.0167, 0.25, 0.1744], ["Bi", "4c", 0.3408, 0.25, 0.9659], ["S", "4c", 0.0492, 0.25, 0.6287], ["S", "4c", 0.2171, 0.25, 0.308], ["S", "4c", 0.3752, 0.25, 0.5575]]}}, "measured": ["Measured at an unlisted temperature: a = 11.354 Å, b = 3.991 Å and c = 11.188 Å (Kyono and Kimata, American Mineralogist 89, 932, 2004; COD 9003474). The relaxed volume is 29.2% larger. In the measured cell, the relaxed fractional coordinates put every atom within 0.36 Å of its measured place."], "notes_on_the_results": {"notes": ["Relaxed Bi₂S₃: space group Pnma, 20 atoms in the primitive cell, 32.76 Å³ per atom, 5.21 g/cm³", "Neighbours: Bi1 has 6 S (3 at 2.71 to 2.75 and 3 at 3.13 to 3.25 Å). Bi2 has 5 S (1 at 2.61, 2 at 2.78 and 2 at 3.08 Å). S1 has 5 Bi (1 at 2.61, 2 at 3.08 and 2 at 3.25 Å). S2 has 3 Bi (1 at 2.75 and 2 at 2.78 Å). S3 has 3 Bi (2 at 2.71 and 1 at 3.13 Å, the nearest two 99° apart).", "The strongest bonds, judged by their lengths, form chains, and the shortest contact between those is Bi–S at 3.08 Å.", "DFT ends in this structure from a learned potential's guess, which lay near the starting structure.", "Formation energy: −0.333 eV per atom, from rhombohedral Bi (space group R-3m) and orthorhombic S₈ (space group Fddd).", "Magnetism: no moments survive from a start with parallel spins.", "Band gap (BLYP): 1.28 eV, indirect, from a point near k = (0, 0, 0.17) to a point near k = (0, 0, 0.43). At their nearest, the two edges' k-points lie 0.15 Å⁻¹ apart. The least direct gap is 1.35 eV, at a point near k = (0, 0, 0.33). Spin–orbit coupling, which is left out, may narrow or close this gap. In our tests on 266 insulators with bismuth, pooled over methods from PBE and r²SCAN to hybrids and G₀W₀, it took 0.45 eV off the gap in the median, and up to 1.7. Here k is in the reciprocal axes of the conventional cell."], "on_the_method": {"caveats": ["Its layers, chains or molecules are all but unbound in this functional, so its volume probably depends on where the relaxation stopped."]}}, "run_times": {"this_calculation": ["BLYP single point (20 atoms, 20 k-points, spin-polarised): 25 s on 4 vCPUs (Intel Xeon).", "BLYP relaxation, 2 runs (20 atoms, 20 k-points): 37 s (2 steps) and 4.2 min (21 steps) on 4 vCPUs (Intel Xeon).", "BLYP relaxation (20 atoms, 56 k-points, 2 steps): 42 s on 16 vCPUs (Intel Xeon).", "BLYP single point with band energies (20 atoms, 20 k-points, bands at 45 k-points): 31 s on 16 vCPUs (Intel Xeon).", "BLYP single point with band energies, 2 runs (20 atoms, 20 k-points): 15 s (bands at 7 k-points) and 60 s (bands at 23 k-points) on 4 vCPUs (Intel Xeon).", "Together these used 46 vCPU-minutes."]}}